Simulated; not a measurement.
{"formula": "Pt4Cu5Ag", "space_group": "Pmmm", "property": "relaxed structure and formation energy", "method": {"name": "r²SCAN", "program": "our DFT code", "known_error": "On alloys and other crystals with few anions or none in our tests, it missed measured formation enthalpies by 0.05 eV per atom and volumes by 1.5% on average. Its competing phases and elements may have used any of our builds. Put on one zero, their energies agreed within 0.13 meV per atom in nine of ten, but about one magnetic run in fifty ended in another state."}, "notes": ["A learned potential took the relaxation's first steps, and DFT finished it. No distortion of lower symmetry was looked for, except any that an order of spins or orbitals brings, so the crystal may be unstable against one.", "The values with spin–orbit coupling rest on a further run, with no atom moved. All the others leave it out. In our tests on six compounds, our DFT code and VASP differed by 0.01 eV per atom on average in the coupling's effect on the formation energy.", "The hull is built from a list of measured and predicted phases of these elements, in the same method. Most of those were relaxed by a learned potential and then loosely by DFT, which in a few left the potential's cell as it was.", "In our tests the cohesive energies of 22 transition metals missed by 0.4 eV per atom on average, and a compound carries its elements' errors in proportion.", "The states at the Fermi level are averaged over about 0.1 eV.", "A label such as Pt1 counts that element's sites, in the structure's order.", "The formation energy is relative to fcc Pt, fcc Cu and fcc Ag.", "Our list of phases has no other structure of this formula, so none was compared."], "values": {"formation_energy_eV_per_atom": -0.116, "energy_above_hull_meV_per_atom": 44, "cohesive_energy_eV_per_atom": 4.62, "band_gap_eV": 0.0, "states_at_fermi_level_per_eV_per_atom": 0.52, "unenhanced_sommerfeld_coefficient_mJ_per_K2_per_mol_of_atoms": 1.23, "density_g_per_cm3": 14.67, "volume_Å3_per_atom": 13.65, "magnetic_order": "none", "formation_energy_with_spin_orbit_eV_per_atom": -0.104, "band_gap_with_spin_orbit_eV": 0.0, "states_at_fermi_level_with_spin_orbit_per_eV_per_atom": 0.58, "dimensions_of_bonding": 3, "is_polar": false, "nearest_neighbours_Å": {"Pt–Cu": 2.61, "Cu–Ag": 2.71}, "neighbours": {"Pt1": "8 Cu at 2.64 Å and 4 Pt (1 at 2.73 and 3 at 2.76 Å) [cuboctahedron]", "Pt2": "8 Cu (4 at 2.61 and 4 at 2.65 Å), 3 Pt at 2.76 Å and 1 Ag at 2.82 Å [cuboctahedron]", "Cu1": "8 Pt at 2.64 Å and 4 Cu (2 at 2.74 and 2 at 2.76 Å) [cuboctahedron]", "Cu2": "8 Pt (4 at 2.64 and 4 at 2.65 Å) and 4 Cu (1 at 2.70, 1 at 2.74 and 2 at 2.76 Å) [cuboctahedron]", "Cu3": "4 Pt at 2.61 Å, 4 Cu (1 at 2.70, 2 at 2.76 and 1 at 3.00 Å) and 4 Ag at 2.71 Å [cuboctahedron]", "Ag": "8 Cu at 2.71 Å, 2 Ag at 2.76 Å and 2 Pt at 2.82 Å [cuboctahedron]"}, "lowest_mixture_of_other_formulas": [{"formula": "PtCu", "space_group": "R-3m", "share_of_atoms": 0.7, "formation_energy_eV_per_atom": -0.184, "structure_is_from": "the Materials Project"}, {"formula": "PtCu3", "space_group": "Pm-3m", "share_of_atoms": 0.2, "formation_energy_eV_per_atom": -0.158, "structure_is_from": "the Materials Project"}, {"formula": "Ag", "share_of_atoms": 0.1}], "energy_above_that_mixture_meV_per_atom": 44}, "structure": {"cell": {"a": 2.76, "b": 3.565, "c": 13.876}, "sites": [["Pt", "2q", 0, 0, 0.0985], ["Pt", "2q", 0, 0, 0.2971], ["Cu", "1f", 0.5, 0.5, 0], ["Cu", "2t", 0.5, 0.5, 0.1973], ["Cu", "2t", 0.5, 0.5, 0.3917], ["Ag", "1c", 0, 0, 0.5]], "relaxed_in": "r²SCAN", "before_relaxation": {"source": "a calculated one from the Alexandria database", "space_group": "Pmmm", "cell": {"a": 2.776, "b": 3.629, "c": 14.028}, "sites": [["Pt", "2q", 0, 0, 0.0985], ["Pt", "2q", 0, 0, 0.2969], ["Cu", "1f", 0.5, 0.5, 0], ["Cu", "2t", 0.5, 0.5, 0.1972], ["Cu", "2t", 0.5, 0.5, 0.3911], ["Ag", "1c", 0, 0, 0.5]]}}, "notes_on_the_results": {"notes": ["No lower state came from starting with parallel spins."]}, "run_times": {"relaxation_and_ground_state": ["The learned potential PET-MAD, first guess at the structure, which DFT may not use (10 atoms): 15 s on 4 vCPUs (AMD EPYC).", "Our DFT code, r²SCAN single point, 5 runs (10 atoms): from 17 s (70 k-points, spin-polarised) to 34 s (252 k-points, spin-polarised, light settings) on 4 vCPUs, summing to 2.0 min.", "Our DFT code, r²SCAN relaxation (10 atoms, 280 k-points, 6 steps): 13 s on 16 vCPUs (AMD EPYC).", "Our DFT code, r²SCAN single point with band energies (10 atoms, 320 k-points, bands at 304 k-points): 14 s on 16 vCPUs (AMD EPYC).", "Our DFT code, r²SCAN single point with density of states (10 atoms, 168 k-points, 1,344-point k-mesh for the density of states): 15 s on 16 vCPUs (AMD EPYC).", "Our DFT code, r²SCAN+SOC single point with density of states (10 atoms, 168 k-points, 1,344-point k-mesh for the density of states): 40 s on 16 vCPUs (AMD EPYC).", "Together these used 31 vCPU-minutes."]}}